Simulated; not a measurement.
{"formula": "BaNiSi", "space_group": "P4/nmm", "property": "optical response and colour of a metal", "method": {"name": "r²SCAN+rVV10", "program": "dft", "known_error": "In our tests on 21 metals, its reflectance near 633 nm missed the measured one by 4 percentage points in the median, but by 19 to 28 in copper, TiN and AuAl₂, and in an earlier test by 38 in VN."}, "notes": ["The spectrum is that of independent particles, without local fields or spin–orbit coupling. The free electrons' damping isn't calculated, but taken as 0.1 eV. The transitions between bands are smeared by 0.1 eV, and their lifetimes, which would smooth peaks and dips, are left out.", "A reflectance is a flat surface's at normal incidence, and the colour is that of its mirror reflection in daylight. They and ε are means over polarisations. The film is free-standing and has that mean ε, and the sunlight is AM1.5G. The sphere is far smaller than the wavelength, and a value for a range is a mean over photon energy.", "Local fields would change ε most for light polarised perpendicular to its layers.", "The lowest plasmon is taken as the first energy at which ε₁ rises through zero with an ε₂ under 2, or under 5 if that zero is sharp. The strongest peak of energy loss can lie far higher. Over 8 eV ε₁ often grazes zero, so the plasmon can be many eV wide, and another zero could have counted. Its energy hasn't been tested against measurement."], "values": {"unscreened_plasma_energy_of_free_electrons_eV": 3.75, "least_unscreened_plasma_energy_over_polarisations_eV": 1.9, "polarisation_of_plasmon_and_onset": "across c", "lowest_plasmon_eV": 10.48, "interband_onset_eV": null, "reflectance_percent": {"450 nm": 37, "550 nm": 44, "633 nm": 44, "650 nm": 46}, "permittivity_at_633_nm": {"ε1": -1.0, "ε2": 8.3}, "interband_ε2": {"0.5 eV": 28, "0.75 eV": 28, "1 eV": 20, "1.25 eV": 16, "1.5 eV": 11, "2 eV": 8.3, "3 eV": 5.8, "5 eV": 6.0}, "plasmonic_quality_−ε1/ε2_at_633_nm": 0.12, "colour_CIELAB": {"L*": 71, "a*": -1, "b*": 8, "C*": 8}, "sunlight_absorbed_by_an_opaque_piece_percent": 49, "daylight_through_a_10_nm_film_percent": 47, "width_of_hyperbolic_range_eV": 0.0, "absorption_of_a_small_sphere_in_water_um2_per_um3": {"400 to 700 nm": 31, "700 to 1350 nm": 9.5}, "mean_interband_ε2_from_800_to_2500_nm": 21}, "structure": {"origin_choice": 2, "cell": {"a": 4.012, "c": 9.881}, "sites": [["Ba", "2c", 0.25, 0.25, 0.2861], ["Ni", "2a", 0.75, 0.25, 0], ["Si", "2c", 0.25, 0.25, 0.8919]], "relaxed_in": "r²SCAN+rVV10", "starting_structure": "a calculated one from the Open Quantum Materials Database"}, "ground_state": {"method": "r²SCAN+rVV10", "program": "dft", "energy_above_hull_meV_per_atom": 22, "magnetic_order": "none"}, "notes_on_the_results": {"notes": ["The free electrons' plasma energy is 3.75 eV (4.4 across c and 1.9 along c). The plasmon is given for light polarised across c, where the crystal conducts best. That polarisation's ε₁ first rises through zero at 3.93 eV, but with an ε₂ of 4.6 that is too damped to count as a plasmon. With such a loss a zero counts only if its width is under a fifth of its energy, and this one's width is more than that energy. The lowest zero that is sharp, or has little loss, is the plasmon at 10.48 eV.", "Up to 8 eV, the mean ε₂ of the transitions between bands has local peaks of 6.0 at 5.0 eV and 4.1 at 7.2 eV. For light polarised across c, the ε₂ of the transitions between bands is already over 1 at 0.3 eV, the lowest energy that is looked at, so no onset is given. A clear window, in which it stays under 1 just above the plasmon, is looked for only where the plasmon lies under 5 eV.", "At 633 nm, by axis, ε is −2.7 + 7.7i across c and 2.2 + 9.5i along c. Depending on the polarisation, it reflects 47% across c and 37% along c, a contrast of 9 points by the unrounded values.", "The absorption of a small sphere of it in water has no strong, clear peak between 0.5 and 5 eV. The sphere's plasmon needs ε₁ near −3.5 and a small ε₂.", "From 1.23 eV to 2.34 eV, ε₁ is negative for one polarisation and positive for another, and that is the widest of several such stretches. But to count as hyperbolic it has to be larger in size than ε₂ in both, and no such range is 0.05 eV wide. Within that stretch it comes nearest at 1.92 eV, where ε is −3.3 + 7.5i across c and 2.3 + 9.4i along c.", "The remaining notes are on the crystal's structure and ground state.", "The crystal lies 22 meV per atom above another structure of this formula, one from our own calculations in space group C2/m."]}, "run_times": {"this_property": ["r²SCAN+rVV10 single point with independent-particle optics (6 atoms, 384 k-points, 192-point k-mesh for the optics, 99 bands, k·p interpolation between the k-points): 87 s on 4 vCPUs (Intel Xeon)."]}}